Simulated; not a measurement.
{"formula": "Sr2RhSbO6", "space_group": "P2_1/c", "property": "point defect", "of": {"defect": "F on O's site", "site": ["O", "4e", 0.1867, 0.2125, 0.464]}, "method": {"name": "r²SCAN supercell at one k-point, searched from several starting structures in PBEsol, corrected for its size, and set against HSE06's band edges", "program": "VASP 6.6.1, with our DFT code for the band edges and the permittivity, and pydefect 0.10.1 for the correction"}, "notes": ["Charges from +1 to −1 were calculated, in a supercell of 80 atoms whose images lie 11.2 Å apart. There, at one mean-value k-point, away from Γ, VASP relaxed twelve defect structures with PBEsol, and then, with r²SCAN, the best at each charge that the defect held. A relaxation stops, often at its first step in the second functional, once it is predicted to gain under 4 meV more in the first or 8 meV in the second, and that gain is counted. One that runs out of steps may have up to 50 meV left. The size correction (after Kumagai and Oba) uses a static permittivity of 14.4 to 15.7 by axis. Of three sites it is on the one that is lowest at a charge of +1, by 0.03 and 0.07 eV in PBEsol. Its other charges were started only there, and on another site its levels may differ.", "F₂ and O₂ are taken as no richer than at 1000 K and 1 bar, and all else is at 0 K.", "Only the nearest neighbours are listed, so longer bonds may be left out."], "caution": "Some of these results are doubtful; see the notes after them.", "values": {"host_band_gap_eV": 2.03, "stable_charges": [1, 0], "further_charges_may_be_stable": true, "transition_levels": [{"charges": "+1/0", "above_valence_band_eV": null, "below_conduction_band_eV": null}], "formation_energy_with_fermi_level_at_valence_band_top_eV": {"+1": 0.15, "0": null}, "formation_energy_with_fermi_level_in_mid_gap_eV": 1.17, "growth_for_these_energies": {"favours_the_defect": "most", "chemical_potentials_from_elements_at_0_K_eV": {"F": -4.1, "O": -1.68}, "in_equilibrium_with": ["the phases into which the crystal would decompose, in its place", "elemental Rh", "solid SrRh₂O₄ (structure by analogy)", "solid Sr₆Sb₂O₁₁ (structure by analogy)", "solid Sr₂Sb₂O₇ from the Materials Project", "solid SrF₂ from the Materials Project"]}, "unpaired_electrons": {"+1": 0, "0": 1}}, "structure": {"cell": {"a": 5.649, "b": 5.61, "c": 9.743, "beta": 125.35}, "sites": [["Sr", "4e", 0.2438, 0.0292, 0.7491], ["Rh", "2a", 0, 0, 0], ["Sb", "2d", 0.5, 0, 0.5], ["O", "4e", 0.1867, 0.2125, 0.464], ["O", "4e", 0.253, 0.7211, 0.464], ["O", "4e", 0.3238, 0.0086, 0.255]], "relaxed_in": "r²SCAN", "starting_structure": "a calculated one from the Alexandria database"}, "ground_state": {"method": "r²SCAN", "program": "our DFT code", "energy_above_hull_meV_per_atom": 19, "magnetic_order": "none"}, "notes_on_the_results": {"notes": ["Aligned by the mean electrostatic potential, HSE06's valence-band top lies 1.05 eV below r²SCAN's, and its conduction-band bottom 0.19 eV above r²SCAN's, whose gap is 0.79 eV with the supercell's settings. These values leave out spin–orbit coupling, which narrows the ground state's gap by 0.04 eV. Unless it is said below, a deep level stays put while those edges move, so its depth changes by that edge's shift.", "It isn't known whether the defect can turn negative.", "At a charge of +1, it has 1 Rh at 2.12 Å, 1 Sb at 2.17 Å and 3 Sr at 2.57 to 2.87 Å, where O had 1 Sb at 1.99 Å, 1 Rh at 2.07 Å and 3 Sr at 2.49 to 2.80 Å. At a charge of 0 the defect has the localised electron. 37% of its orbital is on one Rh, with 16% in all on two more Rh, up to 5.6 Å away. The first Rh's 5 bonds to O, of 1.98 to 2.07 Å, lengthen by between 0.01 and 0.08 Å, and its bond to F, of 2.12 Å, lengthens by 0.08 Å.", "These energies put the crystal 19 meV per atom above its competing phases of other formulas, which is within the functional's error, so it is taken as level with them, which narrows the chemical potentials' range or fixes them.", "The following capture's numbers are only for information, and aren't settled, since the energy of one of its two charges isn't. At a charge of 0 the defect can capture a hole from the valence-band top, which frees 1.69 eV. The atoms then move, by 1.2 amu^½ Å in mass-weighted distance, and give 0.29 eV to phonons, so the emission peaks at 1.40 eV. Of that relaxation, 0.13 eV is the correction for the cell's size, mostly for the ions' polarisation beyond it. The motion and its forces are only those within the cell. By the forces that set off that motion, the phonons' mean energy is 61 meV, and so the Huang–Rhys factor is 4.7. That makes the band 0.31 eV wide at half its height in the cold, and 0.34 eV at 300 K. The two states' parabolas cross 1.7 eV up, which is the classical barrier to capture without light. Any error in HSE06's gap passes into these energies.", "At a charge of −1 the extra electrons spread widely from each of the search's usual starting structures that settled in PBEsol, whose conduction band lies too low. So four distorted starting structures were relaxed again at a k-point where that band lies 0.20 eV higher. None gave a settled structure with those electrons localised in the gap. A DX centre isn't ruled out.", "At a charge of 0 the electron is loosely trapped. In our tests such ones came out up to 1.1 eV deeper than in HSE06, so that charge's energy and levels aren't settled.", "These numbers aren't settled, and are only for information. With the Fermi level at the valence-band top, the formation energy came out at 1.84 eV at a charge of 0. A localised carrier's energy is from an orbital of the distorted cell without it, and moves with its band edge from r²SCAN to HSE06. Counted from the valence-band top, the runs put the level (+1/0) at 1.69 eV.", "The remaining notes are on the crystal's structure and ground state.", "In our tests on compounds of Rh, Ir, Pd, Pt or Au with oxygen or a halogen, so narrow a gap in r²SCAN was typically 45 to 65% narrower than HSE06's, which may itself be too wide."], "on_the_method": {"known_error": "Twenty donors' levels were 0.15 eV from measured ones on average, but the seven deeper than 0.1 eV were 0.4 off and the worst 1.4; formation energies were 0.5 eV off for Schottky and Frenkel pairs, nearly all in halides, and a like calculation of neutral oxygen vacancies was 0.8 eV off."}}, "run_times": {"this_property": ["Our DFT code, r²SCAN single point (20 atoms, 36 k-points): 11 s on 4 vCPUs (Intel Xeon).", "Our DFT code, HSE06 single point with band energies (20 atoms, 75 k-points, bands at 1 k-point): 3.1 min on 16 vCPUs (Intel Xeon).", "Our DFT code, r²SCAN single point with band energies (20 atoms, 80 k-points, bands at 4 k-points): 16 s on 4 vCPUs (Intel Xeon).", "Our DFT code, r²SCAN DFPT Γ-point phonons, permittivity and Born charges with their ground state (20 atoms, 96 k-points, further k-points of its own for the field's response): 2.6 min on 16 vCPUs (Intel Xeon).", "pydefect, finite-size charge corrections, 15 runs: 1 to 2 s each on 4 vCPUs, summing to 29 s.", "Its runs, timed or not, include those on the perfect crystal, and any on an element, but not those behind its hull of competing phases."]}}